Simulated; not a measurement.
{"formula": "OsSi", "space_group": "P2_13", "property": "relaxed structure and ground state", "method": {"name": "PBEsol", "program": "dft", "in_general": "The crystal is relaxed with density functional theory in a plane-wave PAW code, using PBEsol, a GGA functional, with spin. DFT starts from a learned potential's guess (PET-MAD or PET-OMat) where that lies near the starting structure, and from the starting structure too where the guess goes far. A few collinear magnetic orders are tried wherever a moment survives, and the relaxation keeps the starting symmetry unless such an order lowers it. All this is at 0 K, for perfectly ordered crystals, without zero-point energy, spin–orbit coupling, a Hubbard U or long-range dispersion forces."}, "values": {"volume_Å3_per_atom": 13.34, "density_g_per_cm3": 13.59, "formation_energy_eV_per_atom": -0.407, "band_gap_eV": 0.5, "least_direct_gap_eV": 0.56, "magnetic_order": "none"}, "structure": {"cell": {"a": 4.743}, "sites": [["Os", "4a", 0.1241, 0.1241, 0.1241], ["Si", "4a", 0.4134, 0.4134, 0.4134]], "relaxed_in": "PBEsol", "starting_structure": "a measured one from the Crystallography Open Database", "before_relaxation": {"space_group": "P2_13", "cell": {"a": 4.729}, "sites": [["Os", "4a", 0.11, 0.11, 0.11], ["Si", "4a", 0.41, 0.41, 0.41]]}}, "measured": ["Measured at an unlisted temperature: a = 4.729 Å (Korst et al., Journal of Physical Chemistry 61, 1541, 1957; COD 1527671). The relaxed volume is 0.9% larger. In the measured cell, the relaxed fractional coordinates put every atom within 0.12 Å of its measured place."], "notes_on_the_results": {"notes": ["Relaxed OsSi: space group P2_13, 8 atoms in the primitive cell, 13.34 Å³ per atom, 13.59 g/cm³", "Neighbours: Os has 7 Si (1 at 2.38, 3 at 2.42 and 3 at 2.74 Å) and 6 Os at 2.90 Å. Si has 7 Os (1 at 2.38, 3 at 2.42 and 3 at 2.74 Å). The shortest Si–Si distance is 2.95 Å.", "Formation energy: −0.407 eV per atom, from hcp Os (space group P6_3/mmc) and Si (space group Fd-3m).", "Magnetism: no moments survive from a start with parallel spins.", "Band gap (PBEsol): 0.50 eV, indirect, from a point near k = (0.28, 0, 0) to a point near k = (0.39, 0.08, 0). At their nearest, the two edges' k-points lie 0.18 Å⁻¹ apart. The least direct gap is 0.56 eV, at a point near k = (0.35, 0.08, 0). Here k is in the reciprocal axes of the conventional cell."]}, "run_times": {"this_calculation": ["PBEsol single point, 2 runs (8 atoms): 4 s (432 k-points) and 5 s (5×5×5 k-mesh, spin-polarised) on 4 vCPUs (AMD EPYC).", "PBEsol relaxation (8 atoms, 250 k-points, 5 steps): 11 s on 4 vCPUs (AMD EPYC).", "PBEsol single point with band energies, 4 runs (8 atoms, 250 k-points): from 3 s (bands at 34 k-points) to 6 s (bands at 71 k-points) on 4 vCPUs (AMD EPYC), summing to 15 s.", "Together these used 2.3 vCPU-minutes."]}}